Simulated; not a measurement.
{"formula": "Ag5Au4Zn2", "space_group": "P2/m", "property": "optical response and colour of a metal", "method": {"name": "r²SCAN", "program": "dft", "known_error": "In our tests on 21 metals, its reflectance near 633 nm missed the measured one by 4 percentage points in the median, but by 19 to 28 in copper, TiN and AuAl₂, and in an earlier test by 38 in VN."}, "notes": ["The spectrum is that of independent particles, without local fields or spin–orbit coupling. The free electrons' damping isn't calculated, but taken as 0.1 eV. The transitions between bands are smeared by 0.1 eV, and their lifetimes, which would smooth peaks and dips, are left out.", "A reflectance is a flat surface's at normal incidence, and the colour is that of its mirror reflection in daylight. They and ε are means over polarisations. The film is free-standing and has that mean ε, and the sunlight is AM1.5G. The sphere is far smaller than the wavelength, and a value for a range is a mean over photon energy.", "r²SCAN puts the filled d bands of Ag and Au too high, so any transitions from them begin too low, in a true metal by some tenths of an eV.", "The lowest plasmon is taken as the first energy at which ε₁ rises through zero with an ε₂ under 2, or under 5 if that zero is sharp."], "values": {"unscreened_plasma_energy_of_free_electrons_eV": 6.36, "least_unscreened_plasma_energy_over_polarisations_eV": 5.71, "polarisation_of_plasmon_and_onset": "in the direction in which the crystal conducts best", "lowest_plasmon_eV": null, "interband_onset_eV": null, "reflectance_percent": {"450 nm": 65, "550 nm": 74, "633 nm": 81, "650 nm": 82}, "permittivity_at_633_nm": {"ε1": -16, "ε2": 9.0}, "interband_ε2": {"0.5 eV": 119, "0.75 eV": 58, "1 eV": 35, "1.25 eV": 21, "1.5 eV": 14, "2 eV": 8.3, "3 eV": 5.2, "5 eV": 3.8}, "plasmonic_quality_−ε1/ε2_at_633_nm": 1.8, "colour_CIELAB": {"L*": 89, "a*": 1, "b*": 9, "C*": 9}, "sunlight_absorbed_by_an_opaque_piece_percent": 21, "daylight_through_a_10_nm_film_percent": 38, "width_of_hyperbolic_range_eV": 0.0, "absorption_of_a_small_sphere_in_water_um2_per_um3": {"400 to 700 nm": 29, "700 to 1350 nm": 2.1}, "mean_interband_ε2_from_800_to_2500_nm": 42}, "structure": {"cell": {"a": 7.267, "b": 2.899, "c": 8.973, "beta": 94.68}, "sites": [["Ag", "1a", 0, 0, 0], ["Ag", "2m", 0.0414, 0, 0.3243], ["Ag", "2m", 0.3318, 0, 0.8558], ["Au", "2n", 0.2637, 0.5, 0.5714], ["Au", "2n", 0.305, 0.5, 0.1314], ["Zn", "2m", 0.4228, 0, 0.3628]], "relaxed_in": "r²SCAN", "starting_structure": "a calculated one from the Alexandria database"}, "ground_state": {"method": "r²SCAN", "program": "dft", "energy_above_hull_meV_per_atom": 30, "magnetic_order": "none"}, "notes_on_the_results": {"notes": ["The free electrons' plasma energy is 6.36 eV (6.8 along b, 6.6 perpendicular to the ab plane and 5.7 along a). The plasmon is given for light polarised in the direction in which the crystal conducts best. That polarisation's ε₁ first rises through zero at 5.88 eV, but with an ε₂ of 3.3 that is too damped to count as a plasmon. With such a loss a zero counts only if its width is under a fifth of its energy, and this one's width is more than that energy. That polarisation has no plasmon up to 22 eV.", "Up to 8 eV, the mean ε₂ of the transitions between bands has a local peak of 6.2 at 3.5 eV. For light polarised in the direction in which the crystal conducts best, the ε₂ of the transitions between bands is already over 1 at 0.3 eV, the lowest energy that is looked at, so no onset is given.", "At 633 nm, by axis, ε is −18 + 8.2i at 31° from c, −16 + 14i at 27° from a and −14 + 5.0i along b. Depending on the polarisation, the reflectance runs from 74 to 84%, a contrast of 10 points.", "The absorption of a small sphere of it in water has no strong, clear peak between 0.5 and 5 eV, but rises to 101 μm² per μm³ by 5 eV. The sphere's plasmon needs ε₁ near −3.5 and a small ε₂.", "From 5.89 eV to 6.08 eV, ε₁ is negative for one polarisation and positive for another. But to count as hyperbolic it has to be larger in size than ε₂ in both, and no such range is 0.05 eV wide. Within that stretch it comes nearest at 5.98 eV, where ε is −0.08 + 3.3i nearly perpendicular to the bc plane and 0.08 + 3.2i along b."]}, "run_times": {"this_property": ["r²SCAN single point with independent-particle optics (11 atoms, 320 k-points, 160-point k-mesh for the optics, 156 bands, k·p interpolation between the k-points): 48 s on 16 vCPUs (AMD EPYC)."]}}